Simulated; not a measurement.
{"formula": "Ga3Ge", "space_group": "Pm-3m", "property": "Bader charges", "method": {"name": "r²SCAN, with Bader's analysis of the density", "program": "our DFT code", "known_error": "In our tests on over 100 crystals, our DFT code's and VASP's mean charges of an element differed by 0.01 e in the median, and by about 0.3 e at most, in perchlorates, where our DFT code's match a calculation with all the electrons."}, "notes": ["A Bader charge is not an oxidation state: in a salt it's usually smaller, and in an alloy it also counts how the atoms share the space.", "Our own script averages the atoms' charges, and gives any maximum of the density on a bond between two like atoms of a non-metal or metalloid to those atoms.", "Electrons between the atoms, as in an electride, count as an atom's unless the density has a maximum there."], "values": {"mean_charges_e": {"Ga": 0.08, "Ge": -0.23}, "mean_basin_volumes_Å3": {"Ga": 17.5, "Ge": 20.0}}, "structure": {"cell": {"a": 4.172}, "sites": [["Ga", "3c", 0, 0.5, 0.5], ["Ge", "1a", 0, 0, 0]], "relaxed_in": "r²SCAN", "starting_structure": "a calculated one from the Materials Project"}, "ground_state": {"method": "r²SCAN", "program": "our DFT code", "energy_above_hull_meV_per_atom": 248, "magnetic_order": "none"}, "run_times": {"this_property": ["Our DFT code, r²SCAN single point with Bader charges (4 atoms, 2,916 k-points): 11 s on 4 vCPUs (Intel Xeon)."]}}